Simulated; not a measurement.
{"formula": "Ba8AgAs5", "space_group": "I-4", "property": "refractive index and optical absorption", "method": {"name": "r²SCAN+rVV10 by independent particles, moved to HSE06's gap, without excitons, local fields, phonons or spin–orbit coupling", "program": "dft", "known_error": "In our tests on 54 crystals with direct gaps over 1.2 eV, it missed the refractive index measured below the gap by 3% on average, while Abbe numbers were about a quarter too high, and absorption near the edge was often only half the measured."}, "notes": ["The onsets share the error of HSE06's gap. In our tests on 80 compounds of Cu or Ag, HSE06 missed the measured gap by 0.35 eV on average, and was usually too narrow.", "Coordinates of k are in the reciprocal axes of the conventional cell.", "The remaining notes are on the crystal's structure and ground state.", "The gap in r²SCAN+rVV10 is typically 20 to 30% too narrow, by our tests."], "caution": "Some of these results are doubtful; see the notes after them.", "structure": {"cell": {"a": 9.985, "c": 9.905}, "sites": [["Ba", "8g", 0.0687, 0.1876, 0.3142], ["Ba", "8g", 0.0787, 0.3341, 0.9436], ["Ag", "2a", 0, 0, 0], ["As", "2c", 0, 0.5, 0.25], ["As", "8g", 0.1314, 0.254, 0.6269]], "relaxed_in": "r²SCAN+rVV10", "starting_structure": "a guess, made by putting other elements into another crystal's structure, and relaxing or resizing it with learned potentials"}, "values": {"refractive_index_at_long_wavelengths": 3.14, "electronic_permittivity": 9.84, "refractive_index_at_589_nm": 3.67, "refractive_index_at_589_nm_by_polarisation": {"across c": 3.79, "along c": 3.42}, "birefringence_at_long_wavelengths": 0.208, "birefringence_at_589_nm": 0.373, "abbe_number": null, "onset_of_direct_absorption_at_1_per_μm_eV": 1.52, "onset_above_band_gap_eV": 0.02, "onset_of_direct_absorption_at_10_per_μm_eV": 1.55, "direct_absorption_at_589_nm_per_μm": 39, "efficiency_of_an_ideal_solar_cell_0.5_μm_thick_by_direct_absorption_percent": 31.2}, "ground_state": {"method": "r²SCAN+rVV10", "program": "dft", "energy_above_hull_meV_per_atom": 0, "magnetic_order": "none"}, "notes_on_the_results": {"notes": ["Every transition is moved up by 0.31 eV, which makes the least direct gap 1.52 eV, as in HSE06. The band gap in HSE06 is 1.50 eV, and without phonons nothing is absorbed between the two.", "The transition across r²SCAN+rVV10's least direct gap, at a point near k = (0.5, 0.25, 0.5), is weak: its Kane energy 2|p|²/m is 0.63 eV, as a mean over polarisations (0.02 across c and 1.9 along c). The first transition at that point whose mean Kane energy is 1 eV or more lies 2.34 eV higher. But absorption is strong just above that gap, so the transition across the least direct gap doesn't describe the edge.", "The polarisations' onsets lie close together: their spread, from where one reaches 1 per μm to where all do, is 0.07 eV.", "Up to 9 eV, the mean ε₂, smoothed by 0.1 eV, has peaks of 12 at 2.5 eV and 8.7 at 4.8 eV.", "Light of 589 nm lies above the direct gap, so the index there is the real part of a complex one, which we haven't tested and which can change fast with the wavelength. The mean index doesn't rise from 656 nm to 486, where it is 4.02 and 3.29, so it has no Abbe number.", "Sunlight (AM1.5G) offers 29.0 mA/cm² above the band gap of 1.50 eV, of which a film 500 nm thick on a mirror, with no reflection at its front, absorbs 28.3. With only the radiative loss of a perfect absorber with that gap, a film's efficiency would be 31.2%.", "Spin–orbit coupling, which is left out, narrows the band gap by 0.06 eV, and may move the onsets by as much."]}, "run_times": {"this_property": ["HSE06 single point with band energies (14 atoms, 32 k-points, bands at 4 k-points): 48 s on 16 vCPUs (AMD EPYC).", "r²SCAN+rVV10 single point with independent-particle optics (14 atoms, 32 k-points, 211 bands, k·p interpolation between the k-points): 83 s on 4 vCPUs (AMD EPYC).", "r²SCAN+rVV10 single point with independent-particle optics (14 atoms, 32 k-points, 1 k-point for the optics, 64 empty bands): 51 s on 4 vCPUs (AMD EPYC).", "Together these used 22 vCPU-minutes."]}}